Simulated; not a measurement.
{"formula": "NiTiF6", "space_group": "Fm-3m", "property": "orbital make-up of the electronic states", "method": {"name": "r²SCAN+U (U = 2.4 eV on Ni and 1.4 eV on Ti), with Löwdin's projections of the states", "program": "our DFT code", "known_error": "In our tests on eleven compounds of Cr to Ni, VASP's U, which acts on other orbitals than our DFT code's, gave the d states 1 to 9 points more of the valence edge, in one made the lowest empty state another band's, and moved the d states' centre up by up to 0.4 eV and the anion's p down by up to 0.6 in the five where those were compared, while another choice of orbitals often changes a share by 10 to 60% of itself."}, "notes": ["Our DFT code projects the states on free atoms' orbitals, made orthogonal by Löwdin's method, and our own script averages over energy, so counts and shares are approximate.", "A shell's centre is the mean energy of the middle 80% of its filled states, over all its element's atoms, and its marks are the means around their 10% and 90% points. Its count includes its share of the bonds, so a formally empty shell has one too.", "What a shell has below the lowest energy that is counted, as in the 2s bands of N, O and F, is left out, so its count can be short.", "Energies are from the valence-band top, and states are counted down to −12 eV. A shell may have gaps between its marks, so its centre is a mean and needn't be a level. Weight in a distant band can pull a mark far out, and the centre too.", "The U lowers the filled states of the shell that it acts on and raises the empty ones, so these figures depend on its size.", "The shares of the highest filled and the lowest empty state are means over any states that are degenerate with them. Those within 0.3 eV can differ, since a flatter band nearby can outweigh that state.", "The rest of the states lies in shells that aren't named, such as most elements' outer s, or in no orbital, as between the atoms. Most metals' empty p shells aren't projected on, so their neighbours' counts and shares take in part of that weight.", "The remaining notes are on the crystal's structure and ground state.", "In our tests on five chlorides and bromides, the gap in r²SCAN with a U was up to 1.5 eV too narrow. We have tested no fluoride, whose gap may be several eV too narrow.", "r²SCAN+U can choose the wrong magnetic order, or give one to a crystal that really has none."], "caution": "The crystal's structure or ground state is in some doubt; see the notes after the results.", "structure": {"cell": {"a": 7.72}, "sites": [["Ni", "4a", 0, 0, 0], ["Ti", "4b", 0.5, 0.5, 0.5], ["F", "24e", 0.2578, 0, 0]], "relaxed_in": "r²SCAN+U (U = 2.4 eV on Ni and 1.4 eV on Ti)", "starting_structure": "a calculated one from the Alexandria database"}, "values": {"filled_shells": {"Ni 3d": {"electrons_per_atom": 8.1, "centre_eV": -1.38, "lower_mark_eV": -4.5, "upper_mark_eV": -0.1}, "Ti 3d": {"electrons_per_atom": 1.7, "centre_eV": -3.87, "lower_mark_eV": -5.4, "upper_mark_eV": -2.0}, "F 2p": {"electrons_per_atom": 5.6, "centre_eV": -2.78, "lower_mark_eV": -4.7, "upper_mark_eV": -1.2}}, "shares_within_0.3_eV_of_the_valence_band_top_percent": {"Ni 3d": 78, "F 2p": 21, "Ti 3d": 1}, "shares_within_0.3_eV_of_the_conduction_band_bottom_percent": {"Ti 3d": 81, "F 2p": 15, "the rest": 3}, "shares_of_the_highest_filled_state_percent": {"Ni 3d": 74, "F 2p": 26}, "shares_of_the_lowest_empty_state_percent": {"Ti 3d": 80, "F 2p": 14, "the rest": 6}}, "ground_state": {"method": "r²SCAN+U", "program": "our DFT code", "energy_above_hull_meV_per_atom": 11, "magnetic_order": "antiferromagnetic"}, "notes_on_the_results": {"notes": ["The remaining notes are on the crystal's structure and ground state.", "The crystal lies 11 meV per atom above another structure of this formula, one from our own calculations in space group R-3."]}, "run_times": {"this_property": ["Our DFT code, r²SCAN+U single point with density of states (16 atoms, 6×6×6 k-mesh, 12×12×12 k-mesh for the density of states, spin-polarised): 31 s on 16 vCPUs (AMD EPYC)."]}}